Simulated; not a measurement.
{"formula": "YNbRh2Sb2", "space_group": "Pmn2_1", "property": "band gap under pressure", "method": {"name": "r²SCAN, from cells of slightly less and more volume with the shape and atoms relaxed, at 0 K", "program": "dft", "known_error": "In our tests of r²SCAN on nine mostly stiff crystals without moments, the gap's dE/d ln V was on average 1.0 eV from the measured one and its dE/dP 7 meV per GPa, though a soft crystal's error per GPa can be many times that."}, "notes": ["The slopes leave out spin–orbit coupling, which can change them."], "caution": "Some of these results are doubtful; see the notes after them.", "values": {"gap_slope_with_pressure_meV_per_GPa": -0.8, "gap_slope_with_log_volume_eV": 0.11, "least_direct_gap_slope_with_log_volume_eV": -0.97, "hydrostatic_bulk_modulus_GPa": 129}, "structure": {"cell": {"a": 4.476, "b": 8.972, "c": 6.337}, "sites": [["Y", "2a", 0, 0.1236, 0], ["Nb", "2a", 0, 0.6208, 0.0142], ["Rh", "2a", 0, 0.3905, 0.2737], ["Rh", "2a", 0, 0.849, 0.2341], ["Sb", "2a", 0, 0.13, 0.4957], ["Sb", "2a", 0, 0.624, 0.523]], "relaxed_in": "r²SCAN", "starting_structure": "a calculated one from the Open Quantum Materials Database"}, "ground_state": {"method": "r²SCAN", "program": "dft", "energy_above_hull_meV_per_atom": 0, "band_gap_eV": 0.76, "band_gap_with_spin_orbit_eV": 0.72, "magnetic_order": "none"}, "notes_on_the_results": {"notes": ["With 2% less and more volume (steps of 0.02 in ln V), and the shape and atoms relaxed, the pressure changes by +2.72 and −2.46 GPa, which is a bulk modulus of 129 GPa. Each 1% of volume changes a by 0.31%, b by 0.37% and c by 0.32%.", "The r²SCAN gap changes by −2 meV when squeezed and by +3 meV when stretched, so dE/d ln V is 0.11 eV and dE/dP is −0.8 meV per GPa.", "The least direct gap changes by +19 meV when squeezed and by −19 meV when stretched, so its dE/d ln V is −0.97 eV and its dE/dP is 7.5 meV per GPa.", "A slope of under 1 eV in the volume is within the method's error, so even its sign is unsure.", "The remaining notes are on the crystal's structure and ground state.", "Without spin–orbit coupling, a narrow gap in r²SCAN of a compound of Sb, Te, Hg or Tl can be too wide as well as too narrow."]}, "run_times": {"this_property": ["r²SCAN relaxation in a fixed cell, 6 runs (12 atoms, 144 k-points): from 14 s to 30 s (both of those: 5 steps) on 16 vCPUs (AMD EPYC), summing to 2.0 min.", "r²SCAN single point with band energies, 3 runs (12 atoms, 96 k-points, bands at 37 k-points): 24 to 26 s each on 4 vCPUs (AMD EPYC), summing to 76 s.", "Together these used 37 vCPU-minutes."]}}